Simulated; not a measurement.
{"formula": "Al2O3", "space_group": "Cmcm", "property": "Bader charges", "method": {"name": "r²SCAN, with Bader's analysis of the density", "program": "our DFT code", "known_error": "In our tests on over 100 crystals, our DFT code's and VASP's mean charges of an element differed by 0.01 e in the median, and by about 0.3 e at most, in perchlorates, where our DFT code's match a calculation with all the electrons."}, "notes": ["A Bader charge is not an oxidation state: in a salt it's usually smaller, and in an alloy it also counts how the atoms share the space.", "Our own script averages the atoms' charges, and gives any maximum of the density on a bond between two like atoms of a non-metal or metalloid to those atoms.", "The remaining notes are on the crystal's structure and ground state.", "The gap in r²SCAN is typically 20 to 30% too narrow, by our tests."], "structure": {"cell": {"a": 2.648, "b": 8.848, "c": 6.977}, "sites": [["Al", "4a", 0, 0, 0], ["Al", "4c", 0, 0.2456, 0.25], ["O", "4c", 0, 0.893, 0.25], ["O", "8f", 0, 0.3656, 0.5782]], "relaxed_in": "r²SCAN", "starting_structure": "a calculated one from the Open Quantum Materials Database"}, "values": {"mean_charges_e": {"Al": 2.59, "O": -1.73}, "mean_basin_volumes_Å3": {"Al": 3.2, "O": 11.5}}, "ground_state": {"method": "r²SCAN", "program": "our DFT code", "energy_above_hull_meV_per_atom": 294, "magnetic_order": "none"}, "notes_on_the_results": {"notes": ["The remaining notes are on the crystal's structure and ground state.", "The crystal lies 294 meV per atom above another structure of this formula, a measured one (COD 2300448) in space group R-3c."]}, "run_times": {"this_property": ["Our DFT code, r²SCAN single point with Bader charges (10 atoms, 450 k-points): 12 s on 4 vCPUs (Intel Xeon)."]}}